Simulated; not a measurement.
{"formula": "In3SeS3", "space_group": "I-43m", "property": "optical response and colour of a metal", "method": {"name": "r²SCAN", "program": "dft", "known_error": "In our tests on 21 metals, its reflectance near 633 nm missed the measured one by 4 percentage points in the median, but by 19 to 28 in copper, TiN and AuAl₂, and in an earlier test by 38 in VN."}, "notes": ["The spectrum is that of independent particles, without local fields or spin–orbit coupling. The free electrons' damping isn't calculated, but taken as 0.1 eV. The transitions between bands are smeared by 0.1 eV, and their lifetimes, which would smooth peaks and dips, are left out.", "A reflectance is a flat surface's at normal incidence, and the colour is that of its mirror reflection in daylight. They and ε are means over polarisations. The film is free-standing and has that mean ε, and the sunlight is AM1.5G. The sphere is far smaller than the wavelength, and a value for a range is a mean over photon energy.", "The lowest plasmon is taken as the first energy at which ε₁ rises through zero with an ε₂ under 2, or under 5 if that zero is sharp. The strongest peak of energy loss can lie far higher."], "structure": {"cell": {"a": 10.923}, "sites": [["In", "24g", 0.1248, 0.1248, 0.3692], ["Se", "8c", 0.1239, 0.1239, 0.1239], ["S", "24g", 0.1255, 0.1255, 0.6147]], "relaxed_in": "r²SCAN", "starting_structure": "a calculated one from the Alexandria database"}, "values": {"unscreened_plasma_energy_of_free_electrons_eV": 3.03, "lowest_plasmon_eV": 1.25, "interband_onset_eV": null, "width_of_clear_window_above_plasmon_eV": 1.07, "reflectance_percent": {"450 nm": 31, "550 nm": 24, "633 nm": 19, "650 nm": 18}, "permittivity_at_633_nm": {"ε1": 6.5, "ε2": 0.71}, "interband_ε2": {"0.5 eV": 12, "0.75 eV": 4.8, "1 eV": 1.4, "1.25 eV": 0.71, "1.5 eV": 0.55, "2 eV": 0.61, "3 eV": 5.1, "5 eV": 11}, "colour_CIELAB": {"L*": 56, "a*": -3, "b*": -10, "C*": 11}, "sunlight_absorbed_by_an_opaque_piece_percent": 67, "daylight_through_a_10_nm_film_percent": 78, "absorption_of_a_small_sphere_in_water_um2_per_um3": {"400 to 700 nm": 3.0, "700 to 1350 nm": 15}, "mean_interband_ε2_from_800_to_2500_nm": 3.3}, "ground_state": {"method": "r²SCAN", "program": "dft", "energy_above_hull_meV_per_atom": 71, "magnetic_order": "none"}, "notes_on_the_results": {"notes": ["With the transitions between bands, the lowest plasmon lies at 1.25 eV, where the mean ε₁ rises through zero and ε₂, with the free electrons' part, is 1.2.", "Up to 8 eV, the mean ε₂ of the transitions between bands has a local peak of 14 at 4.0 eV. It is already over 1 at 0.3 eV, the lowest energy that is looked at, so no onset is given. But it falls under 1 higher up. Counting only energies below 5 eV, it stays there longest from 1.11 eV, and that stretch ends at 2.32 eV. It stays under 1 from the plasmon up to 2.32 eV, which is a clear window of 1.07 eV.", "Between 0.5 and 5 eV, a small sphere of it in water absorbs with its most prominent peak at 1.08 eV, where its cross-section for each volume is 63 μm² per μm³ and ε is −3.3 + 1.8i. The sphere's plasmon needs ε₁ near −3.5 and a small ε₂.", "The remaining notes are on the crystal's structure and ground state.", "The ground state's Fermi level lies about 1.2 eV above a gap of about 0.7 eV, with 4 electrons between them for every 28 atoms."]}, "run_times": {"this_property": ["r²SCAN single point with independent-particle optics (28 atoms, 5×5×5 k-mesh, 329 bands, k·p interpolation between the k-points): 69 s on 16 vCPUs (AMD EPYC)."]}}